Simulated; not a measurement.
{"formula": "Rb2NpF8", "space_group": "I4/mmm", "property": "relaxed structure and formation energy", "method": {"name": "r²SCAN", "program": "dft", "known_error": "On compounds of Pa to Cm in our tests, with or without rVV10, it missed over 50 measured formation enthalpies by 0.07 to 0.08 eV per atom and 147 volumes by 2.2% on average."}, "notes": ["A learned potential took the relaxation's first steps, and DFT finished it. No distortion of lower symmetry was looked for, except any that an order of spins or orbitals brings, so the crystal may be unstable against one.", "The values with spin–orbit coupling rest on a further run, with no atom moved and the spins started along c. All the others leave it out. With Pa to Cm we haven't tested the coupling's effect on the formation energy against measurement, and it can differ much between functionals and between programs.", "The hull is built from a list of measured and predicted phases of these elements, in the same method. Most of those were relaxed by a learned potential and then loosely by DFT, which in a few left the potential's cell as it was.", "In our tests the cohesive energies of Th to Cm missed by up to 1 eV per atom.", "The formation energy is relative to bcc Rb, α-Np and F₂ molecules.", "Our list of phases has no other structure of this formula, so none was compared.", "A partly filled 5f shell has several states in r²SCAN, and a calculation can end in one that is up to 0.1 eV per atom above the lowest, with another gap and another ranking of the magnetic orders.", "The moments on neptunium are the spins alone, without the orbital moment, which opposes the spin and is usually as large or larger. The real moments on neptunium, and their order, may be quite different, or they may vanish.", "Neptunium has no stable isotope, so this crystal is radioactive.", "With spin–orbit coupling a gap in r²SCAN is usually too narrow, so it needn't be nearer the real one than the gap without.", "r²SCAN can choose the wrong magnetic order, or give one to a crystal that really has none."], "caution": "Some of these results are doubtful; see the notes after them.", "structure": {"cell": {"a": 6.645, "c": 10.937}, "sites": [["Rb", "4d", 0, 0.5, 0.25], ["Np", "2a", 0, 0, 0], ["F", "16m", 0.1839, 0.1839, 0.1116]], "relaxed_in": "r²SCAN", "before_relaxation": {"source": "a calculated one, made by putting other elements into a structure from the Materials Project or the Crystallography Open Database and relaxing it with the learned potential PET-OMat", "space_group": "I4/mmm", "cell": {"a": 6.737, "c": 11.118}, "sites": [["Rb", "4d", 0, 0.5, 0.25], ["Np", "2a", 0, 0, 0], ["F", "16m", 0.183, 0.183, 0.1112]]}}, "values": {"formation_energy_eV_per_atom": -3.202, "energy_above_hull_meV_per_atom": 0, "cohesive_energy_eV_per_atom": 4.37, "band_gap_eV": 0.89, "gap_is_direct": false, "least_direct_gap_eV": 0.9, "density_g_per_cm3": 3.85, "volume_Å3_per_atom": 21.95, "magnetic_order": "ferromagnetic", "kind_of_order_is_decided_in_this_method": false, "net_moment_μB_per_formula_unit": 1.0, "formation_energy_with_spin_orbit_eV_per_atom": -3.228, "band_gap_with_spin_orbit_eV": 0.69, "dimensions_of_bonding": 3, "is_polar": false, "nearest_neighbours_Å": {"Np–F": 2.12, "Rb–F": 2.86}, "neighbours": {"Rb": "8 F at 2.86 Å", "Np": "8 F at 2.12 Å [NpF₈ cube]", "F": "1 Np at 2.12 Å and 2 Rb at 2.86 Å"}, "lowest_mixture_of_other_formulas": [{"formula": "Rb3NpF8", "space_group": "I4/mmm", "share_of_atoms": 0.545, "formation_energy_eV_per_atom": -3.388, "structure_is_from": "Alexandria"}, {"formula": "NpF6", "space_group": "Pnma", "share_of_atoms": 0.318, "formation_energy_eV_per_atom": -3.303, "structure_is_from": "the Materials Project"}, {"formula": "RbF2", "space_group": "I4/mmm", "share_of_atoms": 0.136, "formation_energy_eV_per_atom": -2.038, "structure_is_from": "Alexandria"}], "energy_above_that_mixture_meV_per_atom": -25}, "notes_on_the_results": {"notes": ["The lowest orders that were compared lie within 1 meV per magnetic atom of each other, so in this method the crystal would order only below about 10 K, if at all, unless other pairs of spins couple more strongly.", "The relaxed crystal is itself among the listed phases, one built by analogy with a form of Na₂UF₈.", "The magnetic order is undecided, since the lowest states are too close to rank with confidence.", "The band gap is indirect, from the zone-boundary point k = (0, 0, 1) to the zone-boundary point k = (0.5, 0.5, 0). Both edges of the gap belong to the majority spin. The least direct gap within one spin lies at the zone-boundary point k = (0, 0, 1). r²SCAN puts the filled 5f levels of neptunium too high and the empty ones too low, so the real gap may be much wider than r²SCAN's, as it was by 1.5 to 2 eV in our tests of three dioxides. Here k is in the reciprocal axes of the conventional cell."]}, "run_times": {"relaxation_and_ground_state": ["r²SCAN single point, 8 runs: from 4 s (11 atoms, 75 k-points, light settings) to 55 s (11 atoms, 6×6×6 k-mesh, spin-polarised) on 4 vCPUs (Intel Xeon), summing to 3.2 min.", "r²SCAN single point, 6 runs (spin-polarised): from 8 s to 42 s (both of those: 22 atoms, 32 k-points, light settings) on 16 vCPUs, summing to 1.9 min.", "r²SCAN relaxation (11 atoms, 75 k-points, spin-polarised, 4 steps): 18 s on 16 vCPUs (Intel Xeon).", "r²SCAN single point with band energies (11 atoms, 200 k-points, bands at 60 k-points, spin-polarised): 14 s on 16 vCPUs (Intel Xeon).", "r²SCAN single point with band energies, 2 runs (11 atoms, spin-polarised): 24 s (75 k-points, bands at 13 k-points) and 39 s (200 k-points, bands at 12 k-points) on 4 vCPUs (Intel Xeon).", "r²SCAN+SOC single point with band energies, 2 runs (11 atoms, 75 k-points): 34 s (bands at 13 k-points) and 70 s (with a search for the band edges over many further k-points) on 16 vCPUs (Intel Xeon).", "Together these used 84 vCPU-minutes."]}}